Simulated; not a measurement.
{"fragment": "AlH(N(CH3)2)", "formula": "AlC2H7N", "face": "RuAl(100)", "about": "Part of a network of reactions for the thermal atomic layer deposition of RuAl on itself. The slab was cut from the crystal at rev-vdW-DF2's lattice (a = 2.993 Å), and is 8.8 Å thick, with its lowest 57% of atoms held and Al outermost. In rev-vdW-DF2 it had the lowest surface energy of 8 endings of 5 low-index faces that aren't polar, each in its smallest cell, at chemical potentials midway between those of the film's equilibria with its two neighbouring solids. In rev-vdW-DF2's tests of this slab with Cl, CO and an adatom, a finer k-mesh than the energies' moved an energy of adsorption by up to 0.02 eV (0.9%), a wider cell (where the site was the same) by 0.02 eV (0.9%), and more held layers by 0.02 eV (1.2%), where the percentages are of those energies' mean size.", "method": "Plane-wave PAW DFT. rev-vdW-DF2 made the structures and vibrations, from starts that learned potentials proposed, and r²SCAN+rVV10, optB88-vdW and RPBE are single points on those structures. optB88-vdW is close kin to rev-vdW-DF2, so their agreement shows little, and RPBE has no dispersion, so it binds large fragments too weakly. A star marks what is adsorbed. Each fragment is alone in its cell on a clean face, where a film that grows is crowded and rough. Energies are electronic, with no zero-point energy unless they say so. The slab is Al48Ru36, with its lowest 48 atoms held, in a cell of 1.07 nm² by 25 Å, with a dipole correction. Its k-mesh is 2×2 shifted for structures and 3×3 for energies, which are extrapolated from a Gaussian smearing of 0.2 eV. Each energy had a search for lower electronic states. rev-vdW-DF2's also tested for a magnet, and the other methods have spin only where it found one. Free molecules and solids were relaxed in rev-vdW-DF2 too, in cells and meshes of their own, and each method has one cutoff for them and the slab. Atoms count as bonded within 1.22 times the sum of their covalent radii plus 0.1 Å, and hollows of different stacking aren't told apart. Wavenumbers are with the slab held still, so by the reduced mass the stretch of a bond to one of its atoms is too low, by up to about half where that atom is much the lighter.", "search": "The learned potential PET-MAD relaxed 112 starts, which were made by docking it at random sites. It then tried 64 changes to the lowest. Another learned potential relaxed 144 more starts. DFT relaxed 3 of the proposed structures.", "known_errors": ["Against 9 binding energies of H, O and small molecules on Ru, Rh and Ir, derived from measurements, the mean absolute error was 0.33 eV (29% of the mean size) in rev-vdW-DF2, 0.49 (43%) in r²SCAN+rVV10, 0.33 (29%) in optB88-vdW and 0.29 (25%) in RPBE. In rev-vdW-DF2, all of them were too strong. RPBE's error is mostly that of NH₃ and two alkanes, which it binds too weakly or not at all. In rev-vdW-DF2, 7 differences between them of over 0.2 eV (0.61 on average) were 25% off, and 100% had the right sign. So rev-vdW-DF2 missed our pass mark (0.2 eV and 25%, with differences under 50% off and 85% right in sign). Trends between faces are barely tested. No measured case had a halogen, a precursor or a large ligand, or was on Mo or a compound.", "In all 26 whole reactions that were checked against tabulated enthalpies (of metal halides, carbonyls and RuO₄), all four methods put the way from the gaseous precursor to the film too far uphill, by a mean 1.6 to 1.9 eV a molecule (47% to 57% of the mean size). Their spread doesn't show this error, and how it's shared among the steps is unknown.", "A random 75 early fragments were searched again, about three times as hard and from another seed. In rev-vdW-DF2 that found a state over 0.1 eV lower (3% of a mean formation energy) in 6 of them, by at most 0.8 eV. The larger ones among them had had about 50 to 65 starts on PET-MAD, where later ones have 112."], "first_starts_that_became_something_else_on_PET-MAD": {"Al(N(CH3)2)* + H*": 5}, "formation_energy_eV": {"reaction": "Al(solid) + 2 CH4(g) + NH3(g) → AlH(N(CH3)2)* + 2 H2(g)", "rev-vdW-DF2": 0.36, "r²SCAN+rVV10": 0.68, "optB88-vdW": 0.17, "RPBE": 1.55, "range": "1.38 eV, 200% of their mean size (0.51 eV without RPBE)", "signs": "agree"}, "in_rev-vdW-DF2": {"bonded": "Al to 4 Al and 1 Ru; N to 1 Al; H to 1 Al", "bonds_to_the_slab_Å": {"Al1–Al(s)": [2.63, 2.68, 2.86, 2.97], "Al1–Ru(s)": [3.0], "N6–Al(s)": [2.01], "H11–Al(s)": [1.76]}, "own_bonds_Å": {"Al1–N6": 2.02, "C2–N6": 1.48, "N6–C7": 1.48, "Al1–H11": 1.75}, "bader_charge_e": -0.98, "bader_charges_e": {"Al1": 0.83, "C2": 0.29, "N6": -1.5, "C7": 0.3}, "work_function_eV": {"clean": 3.36, "with_it": 3.48}, "d_band_centre_of_the_bonded_atoms_when_clean_eV": -1.24, "largest_move_of_a_slab_atom_Å": 0.21, "poses_and_their_eV_above_it_on_the_structures_mesh": [["Al to 4 Al and 1 Ru; N to 1 Al; H to 1 Al", 0.0], ["Al to 4 Al and 1 Ru; N to 1 Al", 0.34]], "structure_Å": "Al1 0.00 0.00 1.84; C2 1.41 -2.35 2.94; H3 1.38 -1.95 3.96; H4 1.50 -3.45 3.00; H5 2.31 -1.96 2.44; N6 0.20 -1.98 2.18; C7 -0.96 -2.55 2.90; H8 -0.92 -3.65 2.90; H9 -1.90 -2.24 2.41; H10 -0.98 -2.20 3.95; H11 1.73 0.23 1.84; Ru(s) -0.11 -0.22 -1.15; Al(s) -0.62 1.90 0.12; Al(s) 2.03 0.21 0.10; Al(s) -2.25 -0.58 0.00; Al(s) 0.28 -2.33 0.20"}, "run_times": ["a search for a fragment's poses with the learned potential PET-MAD (95 atoms): 480 s on 16 vCPUs (AMD EPYC).", "relaxations with a learned potential, and not DFT (95 atoms): 28 s on one shared H100.", "rev-vdW-DF2 relaxation of a slab, 4 runs (84 to 95 atoms): 28 to 75 s each on 16 vCPUs (AMD EPYC).", "rev-vdW-DF2 single point on a slab, with a search for lower electronic states, 3 runs (84 to 95 atoms): 19 to 298 s each on 16 vCPUs (AMD EPYC).", "r²SCAN+rVV10 single point on a slab, with a search for lower electronic states, 2 runs (84 to 95 atoms): 89 to 145 s each on 16 vCPUs (AMD EPYC).", "optB88-vdW single point on a slab, with a search for lower electronic states, 2 runs (84 to 95 atoms): 42 to 52 s each on 16 vCPUs (AMD EPYC).", "RPBE single point on a slab, with a search for lower electronic states, 2 runs (84 to 95 atoms): 21 to 52 s each on 16 vCPUs (AMD EPYC).", "rev-vdW-DF2 force constants of an adsorbate by finite differences in the DFT code, 2 runs (95 atoms): 493 to 617 s each on 16 vCPUs (AMD EPYC)."]}